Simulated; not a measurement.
{"film": "amorphous Sn–Zn oxide (Sn:Zn = 1:1)", "defect": "an oxygen vacancy", "series": "Oxygen vacancies in amorphous Sn–Zn oxide (Sn:Zn = 1:1), from site to site", "method": "Plane-wave PAW DFT in our DFT code, at the one k-point (¼, ¼, ¼) and at the film's own fixed lattice. r²SCAN found the structures, with the middle of a smooth cutoff at 330 eV in the searches and then at 540 eV. HSE06, DD-PBE0 and HISS are single points at those structures, at 510 eV. DD-PBE0 has 1/ε∞ = 0.263 of exact exchange, by the film's calculated ε∞, and HISS is a double range-separated hybrid. An even number of electrons was relaxed without spin, and then tested for a lower magnetic state in r²SCAN, but in the hybrids only at saddles with a narrow gap. \"HSE06, relaxed\" is no single point, but has each structure converged again in HSE06. At each charge DFT relaxed starting structures about the site, and for a full shell that stayed there a learned potential proposed more. The lowest form at the site was taken, which needn't be the lowest in the cell. Where hops were searched, it then settled, step by step, into any lower minimum that it reaches with its electrons kept, either over less than 0.2 eV or, if that minimum is no hop away, by a way no higher than its lowest hop. Values are for the settled form unless they say otherwise. A vacancy lies at that O site of the perfect film which is left over when all O are matched to those by the least movement, so it can move while trapped electrons stay on some of the same metals. An ionised one often settles at another site, and its main level then includes that move. Annealing, which wasn't done, would let an ionised one find lower sites and the glass close up further about it, and so raise its levels. Where no other start held two electrons, some moved metals or an O by 1 to 3 Å to make room for them, and how fast such a form arises is unknown. A formation energy has the Fermi level at the conduction edge, counts O from ½O₂ and H from ½H₂ at rest, and has Kumagai and Oba's correction for a charge's images. A level (q/q′) is the Fermi level at which those charges tie. Levels are counted from the same method's conduction edge in the perfect cell, with its atoms at rest, so a negative one is in the gap and a positive one in the band. That edge is at Γ, from a 2×2×2 mesh. Electrons that spread over more than a quarter of the atoms are the band's, and give no value. Atoms' shares and charges, lengths and harmonic wavenumbers are r²SCAN's. A free energy adds the ideal gas and three modes for each atom that comes or goes, and no other change in the film's vibrations or edges. To see whether the glass itself had relaxed, each full shell's form was undone, with any missing O put back in the best of up to 25 holes. A form one hop away wasn't, and may include such a gain. It's the end of one of the lowest few hops, and others may end lower. A metal counts as bonded to O and to H within 2.6 and 2.35 Å for Sn and 2.5 and 2.25 Å for Zn. A bond to O is broken or made if it passes that by 0.15 Å on both sides. Coordinates are in Å from the O, the vacant site, the H or the middle of two H.", "film's_making": "The film is modelled by 6 cubic and periodic cells of 155 atoms, with no surface and no hydrogen of their own. They're fully oxidised (Sn at +4, Zn at +2), so no cation dopes them, and they have no carriers. A learned potential cooled each from a melt, at 30 K/ps from 1,900 to 700 K, at no pressure. Its cations began mixed at random, and cells so small can't show whether they would separate. r²SCAN relaxed the cells to zero pressure, though a cube keeps a shear stress, mostly of 1 to 2 GPa, and aged them: it put a vacancy (neutral, and +2) or a proton at each O, or a hydride beside each metal atom, relaxed, undid that and relaxed again, and kept forms that were over 0.04 eV lower with no O–O or metal–metal bond. A wider search can still find lower ones. A sputtered or ALD film isn't made so, and its structure may differ.", "known_errors": "A random sample of defects was repeated, across some tens of amorphous oxides of In or Sn with various other cations. At the same structures, 34 r²SCAN levels differed in VASP by 0.03 eV, and 70 formation energies by 0.05 (root mean squares; 2 and 4% of the gap). From each method's conduction edge, 136 levels lay on average 0.53 eV higher in r²SCAN than in the RPA with G₀W₀'s edge, and 0.38 higher in HSE06 (20 and 14% of G₀W₀'s gap). DD-PBE0's and HISS's differed from the RPA's by 2 and 4% of it (root mean squares), though their gaps are 19 and 23% wider. None of those was a one-electron level, or that of a hydroxyl's own search. The following tests are of the same methods in amorphous In–Ga–Zn oxides, and not in this film. At 34 sites r²SCAN's search was repeated with twice the effort and another seed. Of their 60 forms, 49 kept their energy within 0.05 eV. Seven came out lower, by up to 0.4 eV (about 30% of r²SCAN's gap), and four higher, by up to 0.75. Forms in five compositions were relaxed again in cells eight times as large, in r²SCAN at the lower cutoff and with no new search. Some bare vacancies then gave their electrons to the band, and fell by 0.4 to 1.5 eV (30% of r²SCAN's gap or more), so the small cell can hold forms that a film wouldn't. They were all three neutral ones whose filled level lay within 0.3 eV of the conduction edge, three of 13 from there to 0.7, and seven of nine at +1 within 0.6, but none of 13 deeper forms. With electrons kept at the defect, 39 levels moved by 0.05 eV (root mean square; 4% of that gap), and 81 formation energies by 0.06, but 20 others, in which more than five atoms move over 0.5 Å, by 0.18 (15%). Where the ionised vacancy barely stays at its site, how far it settles depends on the search. ", "lab_check": "Nothing that this method gives for defects in this film has been checked against measurements. Against six measured amorphous oxides with Sn or Mg, HSE06's gaps were on average 31% too narrow, and HISS's and DD-PBE0's 12 and 15% off (root mean squares). What follows is of the same method in oxides of In, Ga and Zn alone. We found no measured thermodynamic level or formation energy of this defect in an amorphous film, so those and their trends with composition are unchecked. In crystalline ZnO, each method makes the vacancy deep, with no stable +1 charge, as is observed. Its filled level's depth there was 32% (1.0 eV) less than its absorption peak's energy in HSE06, which misses our bar of 0.8 eV, and 9 to 11% less in DD-PBE0 and HISS. With no bar set, 53 neutral vacancies' filled levels in amorphous InGaZnO₄ were compared with the mean optical depths of states in two sorts of transistor, which were put down to vacancies only by comparison with DFT. On average HSE06's were 17 and 31% too shallow, DD-PBE0's 36 and 13% too deep, and HISS's within 15%. HSE06's gap of amorphous InGaZnO₄ is 21% under measured ones, and DD-PBE0's and HISS's are 8 to 9% over.", "cell": {"atoms": "Sn31 Zn31 O93", "side_Å": 12.5, "film's_density_g/cm³": 6.2}, "site": "cell 1, site 73 (Sn3Zn), an O that was chosen at random, apart from its cell's others", "that_O_in_the_perfect_film": {"its_metals_(and_how_many_O_each_has)": "Sn at 2.08 Å (6 O), Sn at 2.09 Å (6 O), Sn at 2.11 Å (6 O), Zn at 2.26 Å (5 O)", "Bader_charge_e": -1.32, "electron's_potential_energy_over_the_mean_at_O_eV": -0.54, "atoms_within_3.5_Å_xyz": "O 0.00 0.00 0.00; Sn -0.64 1.97 0.24; Sn -0.13 -2.05 0.38; Sn 2.01 0.22 -0.58; Zn -1.52 -0.22 -1.66; O 1.33 2.22 -0.49; O 1.84 -1.85 -0.54; O -0.68 -2.02 -1.60; O -1.81 -1.70 1.49; O -1.52 1.82 -1.70; O -2.34 1.34 1.18; O 2.71 0.49 1.25; O -0.01 2.03 2.35; O 1.92 0.31 -2.60; Zn -3.18 -0.46 0.85"}, "cell's_gap_eV": {"r²SCAN": 1.24, "HSE06": 2.35, "DD-PBE0": 3.18, "HISS": 3.27, "HSE06, relaxed": 2.45}, "calculated_static_permittivity_in_the_correction": 13.5, "charges": [{"charge": "+2", "starting_structures": "25, of which 18 went to another place or bonding", "has_settled_at_another_O_site": {"its_metals_(and_how_many_O_each_has)": "Sn at 2.02 Å (5 O), Sn at 2.03 Å (6 O), Sn at 2.10 Å (6 O)", "Bader_charge_e": -1.32, "electron's_potential_energy_over_the_mean_at_O_eV": 0.12}, "from_the_chosen_site_Å": 4.05, "film's_change": {"furthest_move": "O by 2.42 Å", "move_over_0.5_Å": "2 O and 1 Zn", "bonds_broken": "2 Sn–O and 1 Zn–O", "bonds_made": "2 Sn–O and 2 Zn–O"}, "atoms_within_3.5_Å_xyz": "O 0.00 0.81 -1.42; Sn -1.57 -0.56 -1.15; Sn 0.82 1.89 0.08; O -2.19 -0.45 0.75; O 2.00 -1.39 0.32; Sn 1.12 -0.72 2.10; O -0.45 -2.14 -1.20; O -0.92 2.13 1.05; O 1.78 1.09 1.59; O 0.05 -2.39 1.86; O -0.50 0.05 3.10; Sn 0.89 -3.11 0.07; Sn -2.16 1.07 2.25; O -2.28 0.78 -2.53; O 2.65 2.08 -0.94", "formation_energy_eV": {"r²SCAN": 2.17, "HSE06": 2.34, "DD-PBE0": 3.1, "HISS": 3.47}, "of_which_the_images'_correction_in_r²SCAN_eV": 0.39, "formation_energy_at_the_chosen_site,_before_it_settles_eV": {"r²SCAN": 4.57, "HSE06": 4.71, "DD-PBE0": 5.47, "HISS": 5.82}}, {"charge": "+1", "starting_structures": "6", "trapped_electrons": {"of_the_highest_filled_level": "Sn with 4 O has 27% (and gains 0.54 e)"}, "has_settled_at_another_O_site": {"its_metals_(and_how_many_O_each_has)": "Zn at 1.99 Å (5 O), Sn at 2.05 Å (6 O), Sn at 2.12 Å (6 O)", "Bader_charge_e": -1.31, "electron's_potential_energy_over_the_mean_at_O_eV": 0.5}, "from_the_chosen_site_Å": 2.66, "film's_change": {"furthest_move": "O by 2.41 Å", "move_over_0.5_Å": "14 O, 7 Zn and 2 Sn", "bonds_broken": "4 Sn–O and 8 Zn–O", "bonds_made": "5 Sn–O and 4 Zn–O"}, "trapped_electrons'_Kohn–Sham_level_eV": {"r²SCAN": -0.47, "HSE06": -0.97, "DD-PBE0": -1.71, "HISS": -1.48, "HSE06, relaxed": -1.17}, "formation_energy_eV": {"r²SCAN": 3.44, "HSE06": 3.48, "DD-PBE0": 3.89, "HISS": 4.25, "HSE06, relaxed": 3.51}, "of_which_the_images'_correction_in_r²SCAN_eV": 0.14}, {"charge": "0", "starting_structures": "35", "trapped_electrons": {"of_the_highest_filled_level": "Sn with 3 O has 28% (and gains 0.99 e)"}, "has_settled_at_another_O_site": {"its_metals_(and_how_many_O_each_has)": "Zn at 1.95 Å (4 O), Sn at 2.05 Å (6 O), Sn at 2.05 Å (6 O)", "Bader_charge_e": -1.29, "electron's_potential_energy_over_the_mean_at_O_eV": 0.34}, "from_the_chosen_site_Å": 2.9, "film's_change": {"furthest_move": "O by 1.85 Å", "move_over_0.5_Å": "13 O and 7 Zn", "bonds_broken": "4 Sn–O and 8 Zn–O", "bonds_made": "2 Sn–O and 5 Zn–O"}, "atoms_within_3.5_Å_xyz": "Zn -1.01 1.20 -0.67; O 0.91 0.97 -1.29; O -1.82 -0.49 -0.35; O 0.41 -1.99 -0.52; Sn 1.86 -0.74 -1.26; Sn -1.30 -1.57 1.20; O 2.68 -1.14 0.55; O -0.02 1.68 2.56; O 0.36 -2.39 2.09; O -1.33 2.90 0.32; O -1.64 1.84 -2.35; O -1.30 -0.71 3.08; Zn 0.24 1.76 -3.01", "trapped_electrons'_Kohn–Sham_level_eV": {"r²SCAN": -0.38, "HSE06": -0.95, "DD-PBE0": -1.7, "HISS": -1.43, "HSE06, relaxed": -1.08}, "formation_energy_eV": {"r²SCAN": 3.37, "HSE06": 3.07, "DD-PBE0": 3.1, "HISS": 3.33, "HSE06, relaxed": 3.04}, "formation_energy_at_the_chosen_site,_before_it_settles_eV": {"r²SCAN": 3.62, "HSE06": 3.49, "DD-PBE0": 3.53, "HISS": 3.91, "HSE06, relaxed": 3.47}}], "level_(+2/0)_from_the_conduction_edge_eV": {"r²SCAN": 0.6, "HSE06": 0.36, "DD-PBE0": 0.0, "HISS": -0.07}, "stable_charge_at_the_conduction_edge,_before_any_hop": {"r²SCAN": "+2", "HSE06": "+2", "DD-PBE0": "+2", "HISS": "0"}, "those_methods_agree_on_it": false, "levels_with_every_charge_at_the_chosen_site_eV": {"(+2/0)": {"r²SCAN": -0.47, "HSE06": -0.61, "DD-PBE0": -0.97, "HISS": -0.96}}, "notes": ["At charge +2, relaxing in HSE06 led to another structure, with a move of 0.7 Å, so that has no value.", "At charge +1, in r²SCAN, the highest filled level lies over the conduction edge or within 0.6 eV of it, so in a larger cell the band may take its electrons.", "At charge 0, the film doesn't go back once the defect is undone, but in r²SCAN stays 0.71 eV over where it began."], "note_on_the_runs": "A run of rough relaxations has up to four, with the time of all and the steps of the longest.", "run_times": ["rough r²SCAN relaxations of a search, in our DFT code, 52 runs (154 to 155 atoms): 58 to 2,298 s each on 4 vCPUs (AMD EPYC, Intel Xeon).", "relaxations with a learned potential, and not DFT, 2 runs (154 atoms): 6 to 10 s each on one shared H100.", "r²SCAN relaxation and single point, in our DFT code, 7 runs (154 to 155 atoms): 130 to 853 s each on 8 vCPUs (AMD EPYC, Intel Xeon).", "single points in HSE06, DD-PBE0, HISS, with the search for lower states, in our DFT code, 6 runs (154 to 155 atoms): 39 to 134 s each on one H100.", "HSE06 relaxation and single point, in our DFT code, 6 runs (154 to 155 atoms): 21 to 57 s each on one H100.", "the molecule O₂ in each method, in our DFT code (2 atoms): 215 s on 8 vCPUs (AMD EPYC).", "r²SCAN force constants by finite differences, in our DFT code (155 atoms): 185 s on 8 vCPUs (AMD EPYC).", "single points in r²SCAN, HSE06, DD-PBE0, HISS, with the search for lower states, in our DFT code (155 atoms): 123 s on one H100.", "single points in HSE06, with the search for lower states, in our DFT code (155 atoms): 35 s on one H100."]}